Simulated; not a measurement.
{"formula": "Ba3SrS4", "space_group": "Cmmm", "property": "phonon spectrum", "method": {"name": "harmonic phonons by finite displacements in r²SCAN+rVV10", "program": "The DFT code for the forces and phonopy 4.13 for the interpolation, with our own scripts for the force constants and sums", "known_error": "In our tests of r²SCAN on insulators without moments, the highest optical frequency at Γ, without any longitudinal shift, was typically 1.3% from the measured one (91 crystals) and the entropy at 298 K 1.2% (62), with nine in ten within about 6 and 4%, but one soft polar mode was 30% too low."}, "notes": ["The force constants are from frozen waves at 8 distinct wavevectors, on a superlattice that is at least 17 Å across.", "The LO–TO splitting is from Born charges and ε∞ found by perturbation theory with r²SCAN.", "The optical frequencies at Γ are without the shift of the longitudinal modes.", "The sums over the modes are given whether or not the crystal survives to each temperature, and leave out anharmonicity and thermal expansion.", "An instability between the calculated wavevectors could be missed, as could a weak one to a uniform strain.", "The Debye temperature is that of a Debye spectrum with the same mean frequency, and can lie far from the usual one, which rests on the sound waves.", "The dispersion's lines are in the reciprocal axes of the conventional cell, and run from Γ up to the wave that doubles the primitive cell. A point with * is interpolated, which is least sure for the lowest branches, and can make a real mode imaginary. At ζ = 0 the longitudinal modes have their shift for that direction.", "Wavevectors q are in the reciprocal axes of the conventional cell. After ≡ comes the shortest equivalent one.", "The remaining notes are on the crystal's structure and ground state.", "The gap in r²SCAN+rVV10 is typically 20 to 30% too narrow, by our tests."], "structure": {"cell": {"a": 8.916, "b": 12.602, "c": 4.456}, "sites": [["Ba", "2a", 0, 0, 0], ["Ba", "4f", 0.25, 0.25, 0.5], ["Sr", "2b", 0.5, 0, 0], ["S", "4h", 0.2591, 0, 0.5], ["S", "4i", 0, 0.255, 0]], "relaxed_in": "r²SCAN+rVV10", "starting_structure": "a calculated one from the Alexandria database"}, "values": {"has_imaginary_modes": false, "highest_frequency_cm-1": 268, "optical_frequencies_at_gamma_cm-1": [67, 67, 81, 83, 84, 84, 112, 144, 146, 151, 152, 152, 157, 160, 179, 179, 190, 192, 200, 225, 245], "highest_longitudinal_frequency_at_gamma_cm-1": 268, "frequencies_at_zone_boundary_cm-1": {"q = (1, 0, 0) ≡ (0, 1, 0)": [47, 47, 51, 52, 72, 80, 83, 83, 105, 111, 122, 127, 155, 155, 157, 161, 179, 180, 189, 194, 214, 219, 238, 245], "q = (1/2, 1/2, 0)": [56, 57, 62, 62, 73, 82, 84, 90, 91, 104, 113, 127, 152, 154, 158, 159, 184, 185, 189, 193, 211, 212, 255, 258], "q = (1, 0, 1/2)": [64, 65, 67, 69, 82, 83, 83, 88, 110, 114, 145, 146, 152, 157, 160, 166, 167, 188, 190, 192, 196, 197, 224, 245], "q = (1/2, 1/2, 1/2)": [70, 74, 76, 82, 85, 88, 90, 104, 113, 113, 122, 128, 152, 159, 161, 172, 190, 190, 190, 193, 202, 205, 224, 224], "q = (0, 0, 1/2)": [72, 77, 78, 83, 89, 89, 96, 101, 105, 109, 121, 127, 158, 161, 173, 174, 175, 190, 191, 192, 196, 209, 216, 238]}, "dispersion_cm-1": {"(ζ, 0, 0)": {"ζ = 0": [0, 0, 0, 67, 67, 81, 83, 84, 84, 112, 144, 148, 151, 152, 157, 160, 169, 179, 190, 192, 200, 225, 245, 267], "ζ = 1/4*": [21, 29, 41, 69, 76, 79, 80, 83, 87, 109, 136, 139, 150, 153, 157, 160, 177, 180, 188, 191, 200, 227, 247, 264], "ζ = 1/2*": [41, 53, 67, 68, 73, 76, 81, 83, 101, 105, 121, 121, 151, 156, 157, 159, 182, 184, 188, 195, 198, 227, 248, 256], "ζ = 3/4*": [54, 56, 59, 60, 63, 73, 86, 90, 105, 109, 113, 124, 154, 155, 157, 160, 181, 183, 187, 195, 209, 221, 245, 246], "ζ = 1": [47, 47, 51, 52, 72, 80, 83, 83, 105, 111, 122, 127, 155, 155, 157, 161, 179, 180, 189, 194, 214, 219, 238, 245]}, "(0, ζ, 0)": {"ζ = 0": [0, 0, 0, 67, 67, 82, 83, 84, 84, 112, 145, 146, 151, 152, 157, 160, 179, 179, 189, 190, 192, 225, 245, 268], "ζ = 1/4*": [17, 18, 34, 66, 66, 82, 83, 83, 85, 114, 141, 143, 152, 153, 158, 160, 180, 180, 190, 192, 192, 224, 245, 267], "ζ = 1/2*": [31, 32, 62, 62, 64, 80, 82, 83, 84, 118, 133, 137, 153, 154, 159, 159, 180, 180, 191, 193, 199, 222, 243, 261], "ζ = 3/4*": [41, 41, 57, 57, 75, 79, 83, 84, 91, 117, 125, 130, 154, 155, 158, 160, 180, 180, 190, 194, 209, 219, 240, 252], "ζ = 1": [47, 47, 51, 52, 72, 80, 83, 83, 105, 111, 122, 127, 155, 155, 157, 161, 179, 180, 189, 194, 214, 219, 238, 245]}, "(0, 0, ζ)": {"ζ = 0": [0, 0, 0, 67, 67, 81, 83, 84, 85, 112, 144, 146, 152, 152, 157, 160, 169, 179, 190, 192, 200, 225, 245, 266], "ζ = 1/8*": [21, 29, 41, 70, 77, 81, 84, 85, 90, 110, 140, 142, 152, 153, 157, 161, 178, 180, 189, 191, 200, 221, 241, 264], "ζ = 1/4*": [40, 53, 76, 76, 82, 88, 89, 89, 104, 107, 128, 131, 153, 157, 157, 166, 182, 190, 190, 196, 198, 209, 229, 256], "ζ = 3/8*": [58, 70, 81, 83, 89, 93, 93, 94, 108, 115, 116, 124, 156, 160, 162, 171, 187, 190, 190, 192, 197, 210, 216, 245], "ζ = 1/2": [72, 77, 78, 83, 89, 89, 96, 101, 105, 109, 121, 127, 158, 161, 173, 174, 175, 190, 191, 192, 196, 209, 216, 238]}}, "density_of_states": {"bin_width_cm-1": 20, "percent_of_modes": [0, 1, 4, 14, 15, 9, 6, 12, 6, 18, 6, 4, 4, 0]}, "mean_frequency_cm-1": 139, "mean_frequency_by_element_cm-1": {"Ba": 92, "Sr": 109, "S": 182}, "debye_temperature_of_the_mean_frequency_K": 267, "widest_gap_cm-1": 0, "zero_point_energy_meV_per_atom": 25.9, "vibrational_free_energy_meV_per_atom": {"50 K": 25, "100 K": 20, "200 K": -2, "298 K": -36, "600 K": -184, "1000 K": -440}, "vibrational_entropy_J_per_K_mol_atoms": {"50 K": 4.8, "100 K": 14.2, "200 K": 28.5, "298 K": 37.8, "600 K": 54.9, "1000 K": 67.5}, "isochoric_heat_capacity_J_per_K_mol_atoms": {"50 K": 9.3, "100 K": 17.8, "200 K": 22.7, "298 K": 23.9, "600 K": 24.7, "1000 K": 24.8}, "isochoric_specific_heat_at_298_K_J_per_g_K": 0.304, "mean_on_site_force_constant_N_per_m": {"Ba": 79, "Sr": 66, "S": 66}, "rms_displacement_along_one_axis_at_298_K_Å": {"Ba": 0.096, "Sr": 0.1, "S": 0.102}, "rms_displacement_along_one_axis_at_0_K_Å": {"Ba": 0.039, "Sr": 0.044, "S": 0.056}, "rms_displacement_by_axis_at_298_K_Å": {"Ba": {"a": 0.097, "b": 0.097, "c": 0.096}, "Sr": {"a": 0.099, "b": 0.099, "c": 0.102}, "S": {"a": 0.102, "b": 0.103, "c": 0.102}}}, "ground_state": {"method": "r²SCAN+rVV10", "program": "dft", "energy_above_hull_meV_per_atom": 15, "magnetic_order": "none"}, "notes_on_the_results": {"notes": ["The zone's boundary is listed only where a wave doubles the cell. The softest mode there has 85% of its kinetic energy on Ba and 15% on S, and moves the atoms mostly along a. Ba moves furthest.", "The spectrum has no gap wider than 6 cm⁻¹."]}, "run_times": {"this_property": ["r²SCAN+rVV10 single point (8 atoms, 128 k-points): 12 s on 4 vCPUs (AMD EPYC).", "r²SCAN+rVV10 single point, 54 runs: from 8 s (8 atoms, 128 k-points) to 35 s (32 atoms, 32 k-points) on 16 vCPUs (AMD EPYC), summing to 16 min.", "r²SCAN DFPT permittivity and Born charges with their ground state (8 atoms, 54 k-points, further k-points of its own for the field's response): 13 s on 16 vCPUs (AMD EPYC).", "phonopy, phonon spectrum and thermal properties from given force constants (8 atoms): 2 s on 4 vCPUs (AMD EPYC).", "phonopy, phonon density of states from given force constants (8 atoms): 2 s on 4 vCPUs (AMD EPYC).", "phonopy, phonon dispersion from given force constants (8 atoms): 2 s on 4 vCPUs (AMD EPYC).", "Together these used 4.4 vCPU-hours."]}}